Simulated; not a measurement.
{"formula": "MnRh4AgGa2", "space_group": "P4/mmm", "property": "magnetocrystalline anisotropy and orbital moments", "method": {"name": "r²SCAN with spin–orbit coupling, in the projected form, by second variation, summed by tetrahedra", "program": "dft", "known_error": "On 20 ferromagnetic metals in our tests, given their measured structures and orders, it had the measured easy direction for 16 and the anisotropy constant within a factor of two for 10, but another order can reverse its sign. r²SCAN has no unique form for spins that can tilt. On 60 random magnets with small cells, in the DFT code but with smearing, older PAW data and coarser k-meshes, the spin–orbit part in its multicollinear form, which we trust less, differed from the projected form's by a median of 21%, and had the other sign for 6. In the projected form, second variation came within 10% of self-consistent runs for 56 of the 58 of those that had both."}, "notes": ["In the calculated order, spins are opposed in half of the Mn–Mn pairs at 4.27 Å and in all at 6.04 Å. The real crystal's pattern can be another.", "The anisotropy is for 0 K, and includes the dipolar energy. We haven't tested the orbital moments against measurements.", "The remaining notes are on the crystal's structure and ground state.", "r²SCAN can give a metal moments that are too large, or that the real one lacks, and can choose the wrong order."], "structure": {"cell": {"a": 4.268, "c": 6.182}, "sites": [["Mn", "1a", 0, 0, 0], ["Rh", "4i", 0, 0.5, 0.2384], ["Ag", "1d", 0.5, 0.5, 0.5], ["Ga", "1b", 0, 0, 0.5], ["Ga", "1c", 0.5, 0.5, 0]], "relaxed_in": "r²SCAN", "starting_structure": "a calculated one from the Open Quantum Materials Database"}, "values": {"anisotropy_constant_MJ_per_m3": 0.26, "anisotropy_energy_meV_per_magnetic_atom": 0.18, "easy_axis": "b", "hard_axis": "a", "direction_is_clear_of_the_k_point_error": true, "orbital_moments_μB": {"spins along b": {"Mn": 0.026, "Rh": -0.011}, "spins along c": {"Mn": 0.029, "Rh": -0.008}}}, "ground_state": {"method": "r²SCAN", "program": "dft", "energy_above_hull_meV_per_atom": 104, "magnetic_order": "antiferromagnetic"}, "notes_on_the_results": {"notes": ["Spin–orbit coupling is added to the collinear state by second variation. In r²SCAN the spin moments within atomic spheres are Mn ±3.78; Rh ±0.13 and 0.00 μB.", "The easiest direction is b. Spins along c cost 0.185 meV per magnetic atom more, and along a, the hardest, 0.821. The barrier between the first two is K = 0.263 MJ/m³, to within about 0.048 from the k-points and how they are summed. The order has less symmetry than the crystal, and this is for the domain whose spins are reversed by the shortest step along b and kept by that along a.", "In meV per magnetic atom, the energy along c less that along b is made of +0.196 from spin–orbit coupling in second variation with smearing, +0.022 from removing the smearing and −0.033 from the dipolar fields between the atoms (without a sample's shape). Half the change in each element's spin–orbit energy is Mn +0.044, Rh +0.114, Ag +0.028, Ga −0.004. That splits what two elements cause together equally between them, and would add up to the first part if second order were exact.", "Orbital moments are means over a site's atoms, projected on orthogonalised (Löwdin) atomic orbitals, in second variation, and positive where parallel to the atom's spin.", "The dipolar part is summed over the spin density of the run without spin–orbit coupling. It leaves out each atom's field on itself, taking an atom to be all the points that lie nearest to it. With touching spheres as the atoms, it would be −0.034 meV per magnetic atom, in place of −0.033.", "In its projected form, r²SCAN sees the spin density only along the direction that is being tested, so a tilt of the spins away from that direction has no exchange field.", "The finest k-mesh has 1,800 points. The directions' energies are summed on it by tetrahedra, which have no smearing but converge more slowly with the k-mesh. The density, the spin and orbital moments and the elements' shares have a Gaussian smearing of 0.1 eV. The PAW data and the cutoff, of 528 eV, are the defaults of the DFT code."]}, "run_times": {"this_property": ["r²SCAN single point (16 atoms, 225 k-points, spin-polarised): 63 s on 8 vCPUs (Intel Xeon).", "NumPy and SciPy, dipolar sum over the spin density: 11 s on 8 vCPUs (Intel Xeon).", "r²SCAN single point with force-theorem magnetic anisotropy, continued from the converged state (16 atoms, 225 k-points, 1,800-point k-mesh for the non-self-consistent bands, spin-polarised): 10 min on 8 vCPUs (Intel Xeon).", "Together these used 93 vCPU-minutes."]}}